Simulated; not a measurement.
{"formula": "BaFe3(PO4)3", "space_group": "Imma", "property": "dielectric response", "method": {"name": "r²SCAN+U (U = 2.5 eV on Fe) finite displacements for the vibrations and the Born charges, by forces and Berry phases, and HSE06 perturbation theory for the electronic permittivity, at 0 K, in its magnetic order", "program": "dft", "known_error": "In our tests of this method on magnetic insulators in which HSE06 gave a value, most of them with a U, the electronic permittivity was typically 5% from the measured one (12 crystals, whose mean errors reached 10%), and the static one typically 7% (15, many measured at room temperature, whose mean errors reached 21%)."}, "notes": ["Perturbation theory here doesn't take r²SCAN with spin, so the electronic permittivity is HSE06's, on the same structure.", "The indices and the reflectance, at normal incidence, hold well below the gap and above the vibrations, and the polarisability is by Clausius and Mossotti's relation. A single permittivity is a mean over directions, and the single index and the reflectance follow from the mean electronic permittivity. The principal indices are listed lowest first, and the birefringence is their spread.", "Tensors have x along a and y in the plane of a and b, and a Born tensor is that of the atom at its site's listed position, with a row for each direction of the field. An element's sites are numbered in the structure's order.", "The listed frequencies are harmonic, at Γ and transverse, with each degenerate set given once. Stability away from Γ wasn't calculated.", "The remaining notes are on the crystal's structure and ground state.", "In our tests on oxides, the gap in r²SCAN with a U missed measured ones by 0.5 eV on average, and was about as often too wide as too narrow.", "r²SCAN+U can choose the wrong magnetic order, or give one to a crystal that really has none."], "caution": "Some of these results are doubtful; see the notes after them.", "values": {"static_permittivity": 9.58, "electronic_permittivity": 3.2, "ionic_permittivity": 6.38, "refractive_index": 1.79, "principal_refractive_indices": [1.763, 1.785, 1.821], "birefringence": 0.058, "reflectance_below_the_gap": 0.08, "electronic_polarisability_Å3_per_formula_unit": 24.0, "static_permittivity_tensor": [[9.74, 0, 0], [0, 9.94, 0], [0, 0, 9.06]], "electronic_permittivity_tensor": [[3.31, 0, 0], [0, 3.11, 0], [0, 0, 3.19]], "born_charges_e": [{"site": "Ba", "mean": 2.73, "tensor": [[2.86, 0, 0], [0, 2.38, 0], [0, 0, 2.95]]}, {"site": "Fe1", "mean": 4.16, "tensor": [[5.11, 0, 0], [0, 3.81, 0.39], [0, -0.19, 3.57]]}, {"site": "Fe2", "mean": 2.39, "tensor": [[1.92, 0, 0.03], [0, 2.47, 0], [0.04, 0, 2.79]]}, {"site": "P1", "mean": 3.76, "tensor": [[3.7, 0, 0], [0, 4.01, 0], [0, 0, 3.57]]}, {"site": "P2", "mean": 3.74, "tensor": [[3.89, 0, -0.01], [0, 3.51, 0], [0.77, 0, 3.83]]}, {"site": "O1", "mean": -1.96, "tensor": [[-1.17, 0, 0], [0, -3.03, 0.48], [0, 0.43, -1.68]]}, {"site": "O2", "mean": -1.92, "tensor": [[-2.32, 0, 0.49], [0, -1.64, 0], [0.45, 0, -1.78]]}, {"site": "O3", "mean": -2.0, "tensor": [[-2.67, 0.48, 0.85], [0.32, -1.68, -0.12], [1.05, -0.25, -1.65]]}, {"site": "O4", "mean": -1.79, "tensor": [[-1.41, 0.29, 0.09], [0.35, -1.51, -0.5], [0.02, -0.51, -2.45]]}], "infrared_active_frequencies_cm-1": [85, 86, 112, 127, 137, 155, 164, 167, 175, 182, 199, 223, 226, 229, 238, 239, 245, 256, 265, 275, 287, 288, 310, 366, 373, 398, 454, 472, 522, 533, 561, 572, 572, 590, 593, 614, 888, 897, 923, 955, 991, 1017, 1033, 1047, 1096, 1098], "permittivity_that_each_adds": [0.25, 0.49, 0.05, 0.04, 0.01, 0.03, 0.58, 0.07, 0.0, 0.56, 0.22, 0.06, 0.52, 0.02, 0.27, 0.44, 0.17, 0.0, 0.28, 0.32, 0.32, 0.0, 0.08, 0.12, 0.38, 0.04, 0.0, 0.0, 0.1, 0.06, 0.01, 0.0, 0.01, 0.12, 0.04, 0.01, 0.22, 0.06, 0.03, 0.0, 0.07, 0.07, 0.16, 0.0, 0.01, 0.09], "other_optical_frequencies_cm-1": [62, 85, 86, 87, 106, 125, 143, 144, 146, 168, 181, 188, 195, 212, 214, 219, 231, 235, 241, 243, 244, 258, 266, 268, 270, 285, 288, 289, 292, 317, 323, 382, 386, 412, 430, 446, 448, 456, 479, 483, 483, 518, 538, 553, 555, 572, 586, 593, 604, 622, 632, 878, 919, 921, 941, 955, 963, 998, 1014, 1014, 1072, 1075, 1084, 1088, 1092], "highest_polar_longitudinal_frequency_cm-1": 1172}, "structure": {"cell": {"a": 10.582, "b": 13.516, "c": 6.641}, "sites": [["Ba", "4e", 0, 0.25, 0.3913], ["Fe", "4a", 0, 0, 0], ["Fe", "8g", 0.25, 0.6319, 0.25], ["P", "4e", 0, 0.25, 0.8964], ["P", "8g", 0.25, 0.0716, 0.25], ["O", "8h", 0, 0.1563, 0.0269], ["O", "8i", 0.1174, 0.25, 0.7578], ["O", "16j", 0.1378, 0.0014, 0.7942], ["O", "16j", 0.2164, 0.1339, 0.4336]], "relaxed_in": "r²SCAN+U (U = 2.5 eV on Fe)", "starting_structure": "a calculated one from the Materials Project"}, "ground_state": {"method": "r²SCAN+U", "program": "dft", "energy_above_hull_meV_per_atom": 0, "magnetic_order": "ferrimagnetic", "kind_of_order_is_decided_in_this_method": false}, "notes_on_the_results": {"notes": ["Of the 6.38 that the ions add to the mean permittivity, 0.58 comes from the vibration at 164 cm⁻¹ (kinetic energy 87% Fe), 0.56 from that at 182 cm⁻¹ (51% Fe, 38% O and 10% P) and 0.52 from that at 226 cm⁻¹ (56% O, 32% Fe and 12% P). The lowest vibration that adds 0.1 or more is at 85 cm⁻¹ (40% Ba, 36% Fe and 18% O), and adds 0.25. The polar vibrations' mean frequency, weighted by what each adds and taken over inverse squares, is 178 cm⁻¹.", "The lowest optical vibration's kinetic energy is 86% Ba, and the highest one's 56% O and 43% P.", "Where the gap without exact exchange is narrow or closed, as it is here, HSE06's electronic permittivity can be far off.", "The structure's symmetry forbids piezoelectricity.", "For comparison, the crystal was relaxed again and calculated wholly in PBEsol, with a U of 3.5 eV on Fe. Its volume there is 0.6% smaller. Its gap on the k-mesh is then 0.74 eV. That gives a mean electronic permittivity of 3.90 and a static one of 11.0, with the lowest vibration at 63 cm⁻¹. That relaxation, and any run in PBEsol with phonons or Berry phases, count in this record's times, but not in its values.", "The remaining notes are on the crystal's structure and ground state.", "The magnetic order is undecided, since the lowest states are too close to rank with confidence.", "The gap depends on the order: in r²SCAN+U and on the same k-points, another state, with opposed spins and no net moment, has a gap that is 0.17 eV wider."]}, "run_times": {"this_property": ["r²SCAN+U finite-difference Γ-point phonons with their ground state (38 atoms, 32 k-points, spin-polarised): 30 min on 16 vCPUs (Intel Xeon).", "r²SCAN+U single point with Berry-phase polarisation, 35 runs (38 atoms, 5×5×5 k-mesh, spin-polarised): 35 s to 8.7 min each on 16 vCPUs, summing to 2.3 h.", "HSE06 single point (38 atoms, 12 k-points, spin-polarised): 15 min on 16 vCPUs (Intel Xeon).", "HSE06 DFPT permittivity and Born charges with their ground state (38 atoms, 12 k-points, further k-points of its own for the field's response, spin-polarised): 13 min on 32 vCPUs (Intel Xeon).", "PBEsol+U single point, 2 runs (38 atoms, 24 k-points, spin-polarised): 35 s each on 4 vCPUs (AMD EPYC).", "PBEsol+U single point, 2 runs (38 atoms, spin-polarised): 33 s (128 k-points) and 33 s (96 k-points) on 16 vCPUs (AMD EPYC).", "PBEsol+U search for the lowest filling of the orbitals (38 atoms, 16 k-points, spin-polarised, light settings): 2.4 min on 4 vCPUs (AMD EPYC).", "PBEsol+U relaxation (38 atoms, 45 k-points, spin-polarised, 5 steps): 28 s on 16 vCPUs (AMD EPYC).", "PBEsol+U single point with band energies, 2 runs (38 atoms, 96 k-points, spin-polarised): 40 s (bands at 23 k-points) and 61 s (bands at 55 k-points) on 16 vCPUs (AMD EPYC).", "PBEsol+U DFPT Γ-point phonons, permittivity and Born charges with their ground state (38 atoms, 45 k-points, 96-point k-mesh for the field's response in a reduced basis, spin-polarised): 71 min on 16 vCPUs (AMD EPYC).", "Together these used 76 vCPU-hours."]}}